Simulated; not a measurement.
{"step": "Ti(CH3)Cl2* → TiCl2* + CH3*", "face": "γ-TiAl(110)", "about": "Part of a network of reactions for the thermal atomic layer deposition of TiAl on itself. The slab was cut from the crystal at rev-vdW-DF2's lattice (a = 2.808, c = 4.064 Å), and is 8.4 Å thick, with its lowest 57% of atoms held and Al outermost. Its indices are those of the usual four-atom cell, whose a is √2 times that one. In rev-vdW-DF2 it had the lowest surface energy, by only 1 to 3%, of 8 endings of 5 low-index faces that aren't polar, each in its smallest cell, at chemical potentials midway between those of the film's equilibria with its two neighbouring solids. In rev-vdW-DF2's tests of this slab with Cl, CO and an adatom, a finer k-mesh than the energies' moved an energy of adsorption by up to 0.02 eV (1.3%), a wider cell (where the site was the same) by 0.02 eV (1.4%), and more held layers by 0.09 eV (6.0%), where the percentages are of those energies' mean size. The film is taken to be this form of the crystal, though it may grow in another, or be amorphous. The clean slab has no moment in rev-vdW-DF2, but r²SCAN+rVV10 has a magnetic state that is 5 meV an atom lower, which isn't used.", "method": "Plane-wave PAW DFT in our DFT code. rev-vdW-DF2 made the structures and vibrations, from starts that learned potentials proposed, and r²SCAN+rVV10, optB88-vdW and RPBE are single points on those structures. optB88-vdW is close kin to rev-vdW-DF2, so their agreement shows little, and RPBE has no dispersion, so it binds large fragments too weakly. A star marks what is adsorbed. Each fragment is alone in its cell on a clean face, where a film that grows is crowded and rough. Energies are electronic, with no zero-point energy unless they say so. The slab is Al48Ti36, with its lowest 48 atoms held, in a cell of 1.37 nm² by 25 Å, with a dipole correction. Its k-mesh is 2×2 shifted for structures and 3×3 for energies, which are extrapolated from a Gaussian smearing of 0.2 eV. Each energy had a search for lower electronic states. rev-vdW-DF2's also tested for a magnet, and the other methods have spin only where it found one. Wavenumbers are with the slab held still, so by the reduced mass the stretch of a bond to one of its atoms is too low, by up to about half where that atom is much the lighter. Reactants and products are each at their lowest found, and apart, from runs that aren't among those timed here. Atoms count as bonded within 1.22 times the sum of their covalent radii plus 0.1 Å, and hollows of different stacking aren't told apart.", "search": "The learned potential PET-MAD began 18 scans and 40 guesses with the bonds half made, and refined the lowest, which it also tried at 24 other places. Another learned potential climbed from 32 copies of the lowest tops. DFT tried 2 of the lowest paths, and a lower one may exist. Moves between sites and conformers are taken to be faster than the step. One calculator jumped between all these structures, which is the likely cause of any warning on its trajectory's energy.", "known_errors": ["Against 15 barriers of small molecules on Ru, Rh, Ir and NiAl, derived from measurements (three are those of functionals that match molecular beams, one of them RPBE), the mean absolute error was 0.41 eV (46% of the mean size) in rev-vdW-DF2, 0.50 (55%) in r²SCAN+rVV10, 0.35 (39%) in optB88-vdW and 0.16 (18%) in RPBE. On average rev-vdW-DF2 put the 7 from the gas 0.56 eV (77%) too low, the 5 splittings on the surface 0.29 eV (31%) too low and the 3 recombinations 0.28 eV (22%) too high. In rev-vdW-DF2, 29 differences between them of over 0.2 eV (0.87 on average) were 58% off, and 86% had the right sign. So rev-vdW-DF2 missed our pass mark (0.2 eV and 25%, with differences under 50% off and 85% right in sign). RPBE met it. Trends between faces are barely tested. No measured case had a halogen, a precursor or a large ligand, or was on Mo or a silicide.", "In all 26 whole reactions that were checked against tabulated enthalpies (of metal halides, carbonyls and RuO₄), all four methods put the way from the gaseous precursor to the film too far uphill, by a mean 1.6 to 1.9 eV a molecule (47% to 57% of the mean size). Their spread doesn't show this error, and how it's shared among the steps is unknown.", "A random 162 steps were searched again on PET-MAD alone, about three times as hard and from another seed. In rev-vdW-DF2 its top was over 0.1 eV lower (about 14% of a typical barrier) in 24, and that much higher in 11. Only 10 of the lower ones were converged saddles that lead to the products, and those were at most 0.5 eV lower.", "As a test of the program alone, VASP made r²SCAN+rVV10 single points on the same structures for 1099 steps of smaller fragments without spin. Its barriers differed from our DFT code's by a mean 0.004 eV (0.6% of their mean size), and by at most 0.03."], "outcome": "The top is a saddle that was converged on DFT's forces, with a negative curvature along its mode. DFT relaxations from its two sides gave the structures before and after it. Those could stop at 0.05 eV/Å, so either may be a shelf and no true minimum. The saddle's mode hardly changes the reacting Ti–C distance, so it's mainly another motion, such as a turn, a slide or an approach to the slab.", "top_above_the_reactants_eV": {"rev-vdW-DF2": 0.67, "r²SCAN+rVV10": 0.72, "optB88-vdW": 0.66, "RPBE": 0.74, "range": "0.08 eV, 11% of their mean size (0.06 eV without RPBE)"}, "reaction_energy_eV": {"rev-vdW-DF2": 0.3, "r²SCAN+rVV10": 0.38, "optB88-vdW": 0.26, "RPBE": 0.08, "range": "0.30 eV, 118% of their mean size (0.12 eV without RPBE)", "signs": "agree"}, "rates": {"about": "By transition-state theory, at kT/h over the highest in free energy of the top and the two sides, with no tunnelling, diffusion or count of equivalent paths. Where two fragments meet, a constant is per site, and is to be multiplied by both coverages. The adsorbate's atoms vibrate harmonically on a rigid slab, with imaginary modes and those under 50 cm⁻¹ raised to that, which understates the entropy of what is loosely bound.", "°C": [200, 300, 400], "forward": {"rev-vdW-DF2_zero_point_change_to_the_top_eV": -0.02, "rev-vdW-DF2_prefactor_over_the_top_at_300_°C_per_s": "7.4e+12", "log10_rate_constant_per_s": {"rev-vdW-DF2": [6.0, 7.2, 8.1], "r²SCAN+rVV10": [5.4, 6.7, 7.7], "optB88-vdW": [6.0, 7.2, 8.1], "RPBE": [5.2, 6.6, 7.5], "range": [0.8, 0.6, 0.6], "range_without_RPBE": [0.6, 0.5, 0.4]}}, "backward": {"rev-vdW-DF2_zero_point_change_to_the_top_eV": -0.01, "rev-vdW-DF2_prefactor_over_the_top_at_300_°C_per_s": "2.7e+11", "log10_rate_constant_per_s": {"rev-vdW-DF2": [7.6, 8.3, 8.7], "r²SCAN+rVV10": [7.9, 8.5, 8.9], "optB88-vdW": [7.2, 8.0, 8.5], "RPBE": [4.6, 5.7, 6.6], "range": [3.3, 2.8, 2.3], "range_without_RPBE": [0.7, 0.5, 0.4]}}}, "in_rev-vdW-DF2": {"apart": {"Ti(CH3)Cl2*": "Ti to 4 Al and 1 Ti; C to 1 Al; Cl to 1 Al (×2)", "TiCl2*": "Ti to 4 Al and 1 Ti; Cl to 1 Al (×2)", "CH3*": "C to 1 Al"}, "along_the_path": {"before": {"eV_against_the_top_on_the_structures_mesh": -0.67, "parting_Ti1–C2_Å": 2.25, "bonded": "Ti to 4 Al and 1 Ti; C to 1 Al; Cl to 1 Al (×2)"}, "top": {"eV_against_the_top_on_the_structures_mesh": 0.0, "parting_Ti1–C2_Å": 3.97, "bonded": "Ti to 4 Al and 1 Ti; C to 1 Al; Cl to 1 Al (×2)"}, "after": {"eV_against_the_top_on_the_structures_mesh": -0.06, "parting_Ti1–C2_Å": 4.06, "bonded": "Ti to 4 Al and 1 Ti; C to 1 Al and 2 Ti; Cl to 1 Al (×2)"}}, "at_the_top": {"bonds_to_the_slab_Å": {"Ti1–Ti(s)": [2.62], "Ti1–Al(s)": [2.73, 2.85, 2.86, 2.87], "C2–Al(s)": [2.04], "Cl6–Al(s)": [2.5], "Cl7–Al(s)": [2.5]}, "own_bonds_Å": {"C2–H3": 1.11, "C2–H4": 1.11, "C2–H5": 1.1, "Ti1–Cl6": 2.34, "Ti1–Cl7": 2.34}, "bader_charge_e": -1.26, "bader_charges_e": {"Ti1": 0.98, "C2": -0.76, "H3": 0.02, "H4": -0.01, "H5": 0.01, "Cl6": -0.74, "Cl7": -0.75}, "work_function_eV": {"clean": 4.29, "with_it": 4.35}, "d_band_centre_of_the_bonded_atoms_when_clean_eV": 1.13, "moment_of_the_cell_μB": 0.53, "largest_move_of_a_slab_atom_Å": 0.2, "wavenumbers_cm-1": "39 62 68 89 121 131 138 163 168 310 322 362 416 490 625 1142 1340 1365 2843 2895 2977", "structure_Å": "Ti1 0.00 0.00 1.35; C2 -3.57 -1.72 1.39; H3 -2.91 -1.90 2.25; H4 -4.27 -2.58 1.37; H5 -4.13 -0.80 1.60; Cl6 -1.68 1.19 2.47; Cl7 1.41 -1.49 2.48; Ti(s) -0.12 -0.15 -1.27; Al(s) 1.99 -1.57 0.06; Al(s) -2.00 -1.59 0.08; Al(s) 2.00 1.29 0.02; Al(s) -2.19 1.30 0.03"}}, "doubts": ["Some of these results are doubtful; see the notes after them."], "notes_on_the_results": {"doubts": ["Ti(CH3)Cl2* has a moment, but r²SCAN+rVV10 would make the whole slab a magnet. So that method ran without spin, and its energy includes rev-vdW-DF2's change with spin, of -0.01 eV.", "Ti(CH3)Cl2* has a moment in RPBE that differs from rev-vdW-DF2's by over 2 μB, so that energy may include the slab's own magnetism.", "TiCl2* has a moment, but r²SCAN+rVV10 would make the whole slab a magnet. So that method ran without spin, and its energy includes rev-vdW-DF2's change with spin, of -0.02 eV.", "TiCl2* has a moment in RPBE that differs from rev-vdW-DF2's by over 2 μB, so that energy may include the slab's own magnetism.", "On a rigid slab the saddle has no imaginary mode, so its lowest one is left out of the rates.", "The top has a moment, but r²SCAN+rVV10 would make the whole slab a magnet. So that method ran without spin, and its energy includes rev-vdW-DF2's change with spin, of -0.02 eV."]}, "run_times": ["a search for a fragment's poses with the learned potential PET-MAD (91 atoms): 501 s on 16 vCPUs (AMD EPYC).", "a search for a step's saddles with the learned potential PET-MAD (91 atoms): 1,035 s on 16 vCPUs (AMD EPYC).", "rev-vdW-DF2 search for a saddle and its ends in our DFT code, with the learned potential PET-MAD choosing the steps (91 atoms): 2,474 s on 16 vCPUs (Intel Xeon).", "rev-vdW-DF2 relaxation of a slab in our DFT code (84 atoms): 24 s on 16 vCPUs (AMD EPYC).", "rev-vdW-DF2 single point on a slab in our DFT code, with a search for lower electronic states, 4 runs (84 to 91 atoms): 22 to 611 s each on 16 vCPUs (AMD EPYC, Intel Xeon).", "r²SCAN+rVV10 single point on a slab in our DFT code, with a search for lower electronic states, 2 runs (84 to 91 atoms): 85 to 148 s each on 16 vCPUs (AMD EPYC).", "optB88-vdW single point on a slab in our DFT code, with a search for lower electronic states, 2 runs (84 to 91 atoms): 35 to 337 s each on 16 vCPUs (AMD EPYC, Intel Xeon).", "RPBE single point on a slab in our DFT code, with a search for lower electronic states, 2 runs (84 to 91 atoms): 26 to 594 s each on 16 vCPUs (AMD EPYC, Intel Xeon).", "searches for saddles and their ends with a learned potential, and not DFT (91 atoms): 35 s on one shared H100.", "rev-vdW-DF2 force constants of an adsorbate by finite differences in our DFT code, 2 runs (91 atoms): 507 to 1,203 s each on 16 vCPUs (AMD EPYC, Intel Xeon)."]}